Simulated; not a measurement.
{"formula": "LiZnN", "space_group": "F-43m", "property": "relaxed structure and ground state", "method": {"name": "r²SCANh", "program": "dft", "in_general": "The crystal is relaxed with density functional theory in a plane-wave PAW code, using r²SCANh, a hybrid of r²SCAN with a tenth of exact exchange, with spin. DFT starts from a learned potential's guess (PET-MAD or PET-OMat) where that lies near the starting structure, and from the starting structure too where the guess goes far. A few collinear magnetic orders are tried wherever a moment survives, and the relaxation keeps the starting symmetry unless such an order lowers it. All this is at 0 K, for perfectly ordered crystals, without zero-point energy, spin–orbit coupling, a Hubbard U or long-range dispersion forces. Here r²SCAN relaxes each crystal first and searches its magnetic orders. r²SCANh then relaxes it again on a coarser k-mesh, and its energy is corrected to the usual mesh by the change that r²SCAN shows between the two. That leaves an error of about 2 meV per atom in an insulator, and up to 20 in a metal. Where both functionals give a crystal no moments and a gap of over 0.15 eV, and r²SCAN shows that the coarser mesh displaces its structure, that is corrected in the same way."}, "structure": {"cell": {"a": 4.853}, "sites": [["Li", "4a", 0, 0, 0], ["Zn", "4b", 0.5, 0.5, 0.5], ["N", "4c", 0.25, 0.25, 0.25]], "relaxed_in": "r²SCANh", "starting_structure": "a measured one from the Crystallography Open Database", "before_relaxation": {"space_group": "F-43m", "cell": {"a": 4.877}, "sites": [["Li", "4a", 0, 0, 0], ["Zn", "4b", 0.5, 0.5, 0.5], ["N", "4c", 0.25, 0.25, 0.25]]}}, "values": {"volume_Å3_per_atom": 9.52, "density_g_per_cm3": 5.02, "formation_energy_eV_per_atom": -0.397, "band_gap_eV": 1.78, "least_direct_gap_eV": 1.78, "magnetic_order": "none"}, "measured": ["Measured at an unlisted temperature: a = 4.877 Å (Juza and Hund, Naturwissenschaften 33, 121, 1946; COD 1528616). Cells that old were often given in kX units, and so may be 0.2% too short. The relaxed volume is 1.5% smaller."], "notes_on_the_results": {"notes": ["Relaxed LiZnN: space group F-43m, 3 atoms in the primitive cell, 9.52 Å³ per atom, 5.02 g/cm³", "Neighbours: Li has 4 N at 2.10 Å and 6 Zn at 2.43 Å [LiN₄ tetrahedron]. Zn has 4 N at 2.10 Å and 6 Li at 2.43 Å [ZnN₄ tetrahedron]. N has 4 Zn at 2.10 Å and 4 Li at 2.10 Å [NZn₄Li₄ cube]. The shortest Li–Li distance is 3.43 Å and Zn–Zn 3.43 Å.", "Formation energy: −0.397 eV per atom, from bcc Li (space group Im-3m), hcp Zn (space group P6_3/mmc) and N₂ molecules.", "Magnetism: no moments.", "r²SCAN had relaxed the crystal to 9.59 Å³ per atom.", "Band gap (r²SCANh): 1.78 eV, direct, at Γ. On this structure r²SCAN's gap is 1.08 eV, and direct."]}, "run_times": {"this_calculation": ["r²SCAN single point, 4 runs (3 atoms): from 3 s (11×11×11 k-mesh) to 4 s (12×12×12 k-mesh) on 4 vCPUs, summing to 14 s.", "r²SCAN relaxation (3 atoms, 7×7×7 k-mesh, 5 steps): 4 s on 4 vCPUs (Intel Xeon).", "r²SCANh relaxation (3 atoms, 6×6×6 k-mesh, 4 steps): 5 s on 16 vCPUs (AMD EPYC).", "r²SCAN single point with band energies, 2 runs (3 atoms, 7×7×7 k-mesh): 3 s (bands at 2 k-points) and 5 s (bands at 72 k-points) on 4 vCPUs.", "r²SCANh single point (3 atoms, 8×8×8 k-mesh): 5 s on 16 vCPUs (Intel Xeon).", "Together these used 4.4 vCPU-minutes."]}}